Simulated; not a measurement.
{"material": "rock-salt CaO with 8 Ba for Ca in 16 formula units, with its cations in a quasi-random order, stress-free", "wanted": "its energy against competing phases", "series": ["rock-salt MO with 8 Ba for M in 16 formula units, with its cations in a quasi-random order, stress-free: M changes", "rock-salt CaO with 8 M for Ca in 16 formula units, with its cations in a quasi-random order, stress-free: M changes", "rock-salt CaO with n times 1 Ba for Ca, with its cations in a quasi-random order, stress-free: the share changes"], "method": "Plane-wave PAW DFT in VASP 6.6.1 (a patched build, r10), at 0 K and without spin, in a neutral periodic cell, Ca₈Ba₈O₁₆. It has a cutoff of 600 eV, mostly the GW potentials, a correction for Pulay stress, and 16 k-points, moved a quarter of a step off Γ. Its cations' order is the one in that cell whose pair correlations are nearest to a random alloy's. The learned potential PET-MAD searched for distortions from 34 shaken starts, and PBEsol relaxed its lowest 3 minima and went on from the lowest. As the cell repeats, its added Ba atoms form an endless network of sites under 4 Å apart. Each functional relaxed the atoms and the lattice itself, and went on downhill wherever a vibration at Γ was unstable, alone or with a strain, whose stiffness was taken from the learned potential. So only distortions with this cell's period were tried. Each other phase has its own search and relaxations, in a cell and on a k-mesh of its own. HSE06's energies are for the r²SCAN+rVV10 structures, as PBEsol's on a fine k-mesh plus the hybrid's change from it on a coarse one.", "definitions": "A formula unit is that of the undoped host, CaO, with its share of any added or missing atoms. Energies have no zero-point or thermal part, and no surfaces. A cell's framework is the bonds of the cations on Ca's sites, up to 1.3 times each one's mean length. The cell counts as its phase while it keeps most of the ideal framework's bonds, gains few others, and keeps roughly its shape, so it may be tilted, distorted, or rebuilt around a dopant. Coordinations are Hoppe's effective ones. Other compounds of these elements, which weren't tried, may lie lower.", "known_errors": ["Against measurements, where the first method is judged by marks that were set beforehand.", "Whether (Be,Mg)O films grow as rock salt or as wurtzite, in r²SCAN+rVV10, PBEsol, the LDA and HSE06: it's right in 2, 2, 2 and 2 of 2 (mark 100%). That passes.", "No energy of splitting has a check against measurements.", "In four cases, finer k-meshes moved these energies by up to 1.5 meV per formula unit (6% of that difference), and HSE06's by up to 4 meV (1% of that one).", "A doped cell is one arrangement, and not an average over them. So the arrangement, and the cell's shape, can decide the sign of a change, and of a trend with the share.", "The learned potential slightly favours polar forms. Of the first 135 cells that were searched again from another seed, two ended lower, by 1 and 4 meV per formula unit. "], "a_formula_unit_could_split_into": {"rock-salt CaO": 0.5, "rock-salt BaO": 0.5}, "its energy over the compounds into which it could split, in meV per formula unit": {"r²SCAN+rVV10": 234.0, "PBEsol": 205.8, "LDA": 219.6, "HSE06": 225.8, "methods_agree_on_the_sign": "yes"}, "each_phase_in_r²SCAN+rVV10": {"rock-salt": {"space_group": "P1", "a_b_c_A": [5.168, 5.22, 5.166], "volume_per_formula_unit_A3": 34.84, "mean_bond_A_and_coordination": {"Ba": [2.668, 5.7], "Ca": [2.429, 5.2]}, "framework's_bonds": {"ideal": 96, "lost": 2, "new": 0}, "largest_shift_from_an_ideal_site_A": 0.41, "HSE06_gap_eV": 3.91}, "rock-salt CaO": {"space_group": "Fm-3m", "a_b_c_A": [4.777, 4.777, 4.777], "volume_per_formula_unit_A3": 27.25, "mean_bond_A_and_coordination": {"Ca": [2.388, 6.0]}, "framework's_bonds": {"ideal": 48, "lost": 0, "new": 0}, "largest_shift_from_an_ideal_site_A": 0.0, "HSE06_gap_eV": 5.34}, "rock-salt BaO": {"space_group": "Fm-3m", "a_b_c_A": [5.521, 5.521, 5.521], "volume_per_formula_unit_A3": 42.08, "mean_bond_A_and_coordination": {"Ba": [2.761, 6.0]}, "framework's_bonds": {"ideal": 48, "lost": 0, "new": 0}, "largest_shift_from_an_ideal_site_A": 0.0, "HSE06_gap_eV": 3.31}}, "run_times": ["a search with the learned potential PET-MAD, 3 runs (16 to 32 atoms): 34 to 174 s each on 16 vCPUs (AMD EPYC).", "PBEsol relaxation in VASP, 4 runs (32 atoms): 512 to 893 s each on 32 vCPUs (AMD EPYC).", "PBEsol forces on displaced atoms in VASP, 14 runs (32 atoms): 1,104 to 2,386 s each on 32 vCPUs (AMD EPYC, Intel Xeon).", "r²SCAN+rVV10 relaxation in VASP (32 atoms): 1,901 s on 32 vCPUs (AMD EPYC).", "PBEsol permittivity and Born charges by perturbation theory in VASP, 2 runs (32 atoms): 1,184 to 1,768 s each on 32 vCPUs (AMD EPYC).", "r²SCAN+rVV10 forces on displaced atoms in VASP, 13 runs (32 atoms): 843 to 1,604 s each on 32 vCPUs (AMD EPYC, Intel Xeon).", "r²SCAN+rVV10 relaxation under constant forces in VASP, 4 runs (32 atoms): 1,899 to 3,566 s each on 32 vCPUs (AMD EPYC).", "r²SCAN+rVV10 levels on a fine mesh in VASP (32 atoms): 449 s on 32 vCPUs (AMD EPYC).", "PBEsol relaxation under constant forces in VASP, 3 runs (32 atoms): 682 to 1,222 s each on 32 vCPUs (AMD EPYC, Intel Xeon).", "PBEsol levels on a fine mesh in VASP, 2 runs (32 atoms): 417 to 676 s each on 32 vCPUs (AMD EPYC).", "LDA relaxation in VASP (32 atoms): 636 s on 32 vCPUs (AMD EPYC).", "LDA forces on displaced atoms in VASP, 8 runs (32 atoms): 456 to 1,581 s each on 32 vCPUs (AMD EPYC, Intel Xeon).", "LDA permittivity and Born charges by perturbation theory in VASP (32 atoms): 1,178 s on 32 vCPUs (AMD EPYC).", "LDA relaxation under constant forces in VASP, 2 runs (32 atoms): 475 to 760 s each on 32 vCPUs (AMD EPYC).", "LDA levels on a fine mesh in VASP (32 atoms): 558 s on 32 vCPUs (Intel Xeon).", "HSE06 single point in VASP, 3 runs (16 to 32 atoms): 238 to 1,611 s each on 32 vCPUs (AMD EPYC, Intel Xeon).", "dielectric-dependent hybrid single point in VASP (32 atoms): 2,549 s on 32 vCPUs (AMD EPYC).", "PBEsol relaxation in VASP, 4 runs (16 atoms): 96 to 214 s each on 16 vCPUs (AMD EPYC).", "PBEsol forces on displaced atoms in VASP, 2 runs (16 atoms): 248 to 486 s each on 16 vCPUs (AMD EPYC).", "r²SCAN+rVV10 relaxation in VASP, 2 runs (16 atoms): 951 to 1,218 s each on 16 vCPUs (AMD EPYC).", "PBEsol permittivity and Born charges by perturbation theory in VASP, 2 runs (16 atoms): 528 to 1,070 s each on 16 vCPUs (AMD EPYC).", "r²SCAN+rVV10 forces on displaced atoms in VASP, 3 runs (16 atoms): 663 to 1,448 s each on 16 vCPUs (AMD EPYC).", "LDA relaxation in VASP, 2 runs (16 atoms): 184 to 287 s each on 16 vCPUs (AMD EPYC).", "LDA forces on displaced atoms in VASP, 2 runs (16 atoms): 131 to 439 s each on 16 vCPUs (AMD EPYC).", "PBEsol levels on a fine mesh in VASP, 2 runs (16 atoms): 185 to 188 s each on 16 vCPUs (AMD EPYC)."]}